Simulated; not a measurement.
{"formula": "Sr2CaNpN4", "space_group": "Fmm2", "property": "relaxed structure and formation energy", "method": {"name": "r²SCAN", "program": "dft", "known_error": "On compounds of Pa to Cm in our tests, with or without rVV10, it missed over 50 measured formation enthalpies by 0.07 to 0.08 eV per atom and 147 volumes by 2.2% on average."}, "notes": ["A learned potential took the relaxation's first steps, and DFT finished it. No distortion of lower symmetry was looked for, except any that an order of spins or orbitals brings, so the crystal may be unstable against one.", "The values with spin–orbit coupling rest on a further run, with no atom moved and the spins started along c. All the others leave it out. With Pa to Cm we haven't tested the coupling's effect on the formation energy against measurement, and it can differ much between functionals and between programs.", "The hull is built from a list of measured and predicted phases of these elements, in the same method. Most of those were relaxed by a learned potential and then loosely by DFT, which in a few left the potential's cell as it was.", "In our tests the cohesive energies of Th to Cm missed by up to 1 eV per atom.", "A label such as N1 counts that element's sites, in the structure's order.", "The formation energy is relative to fcc Sr (ferromagnetic in r²SCAN, unlike the real metal; the moments lower that metal by about 8 meV per Sr atom), fcc Ca, α-Np and N₂ molecules.", "Our list of phases has no other structure of this formula, so none was compared.", "A partly filled 5f shell has several states in r²SCAN, and a calculation can end in one that is up to 0.1 eV per atom above the lowest, with another gap and another ranking of the magnetic orders.", "The moments on neptunium are the spins alone, without the orbital moment, which opposes the spin and is usually as large or larger. The real moments on neptunium, and their order, may be quite different, or they may vanish.", "Neptunium has no stable isotope, so this crystal is radioactive.", "With spin–orbit coupling a gap in r²SCAN is usually too narrow, so it needn't be nearer the real one than the gap without.", "r²SCAN can choose the wrong magnetic order, or give one to a crystal that really has none."], "values": {"formation_energy_eV_per_atom": -1.228, "energy_above_hull_meV_per_atom": 36, "cohesive_energy_eV_per_atom": 4.88, "band_gap_eV": 1.41, "gap_is_direct": false, "least_direct_gap_eV": 1.43, "density_g_per_cm3": 6.44, "volume_Å3_per_atom": 16.39, "magnetic_order": "antiferromagnetic", "kind_of_order_is_decided_in_this_method": true, "net_moment_μB_per_formula_unit": 0.0, "formation_energy_with_spin_orbit_eV_per_atom": -1.245, "band_gap_with_spin_orbit_eV": 0.97, "dimensions_of_bonding": 3, "is_polar": true, "nearest_neighbours_Å": {"Np–N": 1.96, "Ca–N": 2.47, "Sr–N": 2.57}, "neighbours": {"Sr": "6 N (2 at 2.57, 2 at 2.58 and 2 at 2.68 Å)", "Ca": "4 N at 2.47 Å [CaN₄ square]", "Np": "6 N (2 at 1.96, 2 at 2.41 and 2 at 2.54 Å, the nearest two 179° apart) [NpN₆ octahedron, uneven bonds]", "N1": "1 Np at 1.96 Å and 4 Sr (2 at 2.57 and 2 at 2.58 Å)", "N2": "2 Np at 2.41 and 2.54 Å, 2 Ca at 2.47 Å and 2 Sr at 2.68 Å"}, "shortest_distances_of_other_pairs_Å": {"Ca–Np": 3.48, "Sr–Sr": 3.5, "Sr–Np": 3.64, "Sr–Ca": 3.65}, "lowest_mixture_of_other_formulas": [{"formula": "Sr3NpN4", "space_group": "P2/c", "share_of_atoms": 0.667, "formation_energy_eV_per_atom": -1.186, "structure_is_by_analogy": true}, {"formula": "Ca3NpN4", "space_group": "P2/c", "share_of_atoms": 0.333, "formation_energy_eV_per_atom": -1.419, "structure_is_from": "Alexandria"}], "energy_above_that_mixture_meV_per_atom": 36}, "structure": {"cell": {"a": 6.992, "b": 10.733, "c": 6.991}, "sites": [["Sr", "8b", 0.25, 0.25, 0], ["Ca", "4a", 0, 0, 0.2497], ["Np", "4a", 0, 0, 0.747], ["N", "8c", 0, 0.1826, 0.7502], ["N", "8d", 0.2447, 0, 0.5048]], "relaxed_in": "r²SCAN", "before_relaxation": {"source": "a calculated one, made by putting other elements into a structure from the Materials Project or the Crystallography Open Database and relaxing it with the learned potential PET-OMat", "space_group": "Fmm2", "cell": {"a": 7.054, "b": 10.791, "c": 7.058}, "sites": [["Sr", "8b", 0.25, 0.25, 0], ["Ca", "4a", 0, 0, 0.2487], ["Np", "4a", 0, 0, 0.7392], ["N", "8c", 0, 0.1841, 0.7513], ["N", "8d", 0.2324, 0, 0.5169]]}}, "notes_on_the_results": {"notes": ["Through its 6 N, Sr shares edges with 4 Sr and 4 Np, and corners with 6 Sr (Sr–N–Sr 147 to 178°) and 4 Ca. Through its 4 N, Ca shares edges with 4 Np, and corners with 8 Sr and 4 Ca (Ca–N–Ca 178°). Through its 6 N, Np shares edges with 8 Sr and 4 Ca, and corners with 4 Np (Np–N–Np 179°).", "Its gap is called direct or indirect in the zone of the magnetic cell, which is twice as large as the crystal's primitive cell and folds its bands. r²SCAN puts the filled 5f levels of neptunium too high and the empty ones too low, so the real gap may be much wider than r²SCAN's."]}, "run_times": {"relaxation_and_ground_state": ["r²SCAN single point, 9 runs: from 14 s (8 atoms, 75 k-points, light settings) to 72 s (16 atoms, 48 k-points, spin-polarised, light settings) on 4 vCPUs (Intel Xeon), summing to 6.4 min.", "r²SCAN single point, 10 runs (spin-polarised): from 7 s (8 atoms, 75 k-points) to 65 s (16 atoms, 64 k-points, light settings) on 16 vCPUs, summing to 5.1 min.", "r²SCAN relaxation, 2 runs (8 atoms, 75 k-points, spin-polarised): 55 s (5 steps) and 3.1 min (8 steps) on 4 vCPUs (Intel Xeon).", "r²SCAN relaxation, 4 runs (spin-polarised): from 29 s (16 atoms, 144 k-points, 2 steps) to 1.8 min (16 atoms, 48 k-points, 8 steps) on 16 vCPUs, summing to 4.6 min.", "r²SCAN single point with band energies, 2 runs (16 atoms, 144 k-points, spin-polarised): 26 s (bands at 40 k-points) and 65 s (bands at 63 k-points) on 16 vCPUs.", "r²SCAN single point with band energies (16 atoms, 3×3×3 k-mesh, bands at 11 k-points, spin-polarised): 81 s on 4 vCPUs (Intel Xeon).", "r²SCAN+SOC single point with band energies, 2 runs (16 atoms, 3×3×3 k-mesh): 2.1 min (bands at 11 k-points) and 6.4 min (with a search for the band edges over many further k-points) on 16 vCPUs (Intel Xeon).", "Together these used 6.1 vCPU-hours."]}}